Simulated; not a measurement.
{"formula": "BaCo6S8", "space_group": "R-3", "property": "band gap", "method": {"name": "HSE06, without phonons or spin–orbit coupling", "program": "dft", "known_error": "In our tests on 44 magnetic insulators of 3d metals, HSE06 missed the measured gap, mostly an edge of absorption, by 0.7 eV on average, and was usually too wide."}, "notes": ["Whether the gap is direct is judged in the zone of the magnetic cell, which is twice as large as the crystal's primitive cell and folds its bands.", "HSE06 can open a false gap in a magnetic chalcogenide, pnictide or intermetallic compound of V, Cr, Fe, Co or Ni that is really a metal, or make a real gap far too wide: in one of our tests three times the measured one.", "The remaining notes are on the crystal's structure and ground state.", "Without a U, r²SCAN can turn an insulating sulfide or selenide with moments into a metal, as r²SCAN did GaV₄S₈ in our tests, though most such metals had no gap in HSE06 either.", "r²SCAN can give a metal moments that are too large, or that the real one lacks, and can choose the wrong order."], "caution": "Some of these results are doubtful; see the notes after them.", "structure": {"cell": {"a": 8.903, "c": 11.092}, "sites": [["Ba", "3a", 0, 0, 0], ["Co", "18f", 0.0132, 0.1984, 0.39], ["S", "6c", 0, 0, 0.2696], ["S", "18f", 0.0246, 0.298, 0.5805]], "relaxed_in": "r²SCAN", "starting_structure": "a calculated one from the Alexandria database"}, "values": {"band_gap_eV": 0.78, "gap_type": "indirect", "least_direct_gap_eV": 0.94}, "ground_state": {"method": "r²SCAN", "program": "dft", "energy_above_hull_meV_per_atom": 132, "band_gap_eV": 0.0, "magnetic_order": "antiferromagnetic"}, "notes_on_the_results": {"notes": ["HSE06's state is the lower of two that were found with the d or f orbitals filled differently, by 25 meV per atom.", "The moments change markedly in HSE06: one on Co is 1.85 μB, against 0.86 μB in r²SCAN.", "The structure was relaxed as a metal's, since r²SCAN leaves it no gap.", "The remaining notes are on the crystal's structure and ground state.", "A non-collinear magnetic order, of which none was calculated, is likely to be lower.", "In its magnetic order, a distortion strains the crystal by up to 0.4% and shifts atoms by up to 0.01 Å, which is averaged out in the structure that is given."]}, "run_times": {"this_property": ["HSE06 single point with band energies, 3 runs (30 atoms, 3×3×3 k-mesh, spin-polarised): from 2.8 min to 6.0 min (both of those: bands at 16 k-points) on 32 vCPUs, summing to 13 min.", "PBEsol+U single point, 2 runs (30 atoms, 8 k-points, spin-polarised): 22 to 37 s each on 4 vCPUs (Intel Xeon).", "PBEsol+U search for the lowest filling of the orbitals (30 atoms, 8 k-points, spin-polarised, light settings): 20 min on 4 vCPUs (Intel Xeon).", "Together these used 8.2 vCPU-hours."]}}